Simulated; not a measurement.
{"formula": "AcRh2Sn", "space_group": "R-3m", "property": "orbital make-up of the electronic states", "method": {"name": "r²SCAN, with Löwdin's projections of the states", "program": "our DFT code", "known_error": "In our tests on 61 crystals, our DFT code and VASP agreed within 0.05 eV on a centre and 1 point on a share nine times in ten, but another choice of orbitals often changes a share by 10 to 60% of itself, and typically moves a centre by 0.1 eV, or by 0.3 for an early metal's d and 0.7 for a metal's p."}, "notes": ["Our DFT code projects the states on free atoms' orbitals, made orthogonal by Löwdin's method, and our own script averages over energy, so counts and shares are approximate.", "A shell's centre is the mean energy of the middle 80% of its filled states, over all its element's atoms, and its marks are the means around their 10% and 90% points. Its count includes its share of the bonds, so a formally empty shell has one too.", "Energies are from the Fermi level, and states are counted down to −12 eV, or −17 for Ac 6d, Sn 5s and Sn 5p. A shell may have gaps between its marks, so its centre is a mean and needn't be a level. Weight in a distant band can pull a mark far out, and the centre too.", "Densities of states are of both spins, and are converged to about 5%, except beside narrow peaks and in dips. Those at the Fermi level are averaged over about 0.1 eV, so beside a steep edge they take in its tail.", "The rest of the states lies in shells that aren't named, such as most elements' outer s, or in no orbital, as between the atoms. Most metals' empty p shells aren't projected on, so their neighbours' counts and shares take in part of that weight.", "The d shell of Ac is wide enough to take in part of the neighbours' states, so its weight in the filled states and at the Fermi level can be too high.", "The f shell of Ac is empty in the free atom, so its count is mixed in from other states, and its weight in the filled states and at the Fermi level depends much on the projection.", "These states are calculated without spin–orbit coupling, which would split Sn 5p."], "values": {"filled_shells": {"Ac 6d": {"electrons_per_atom": 2.0, "centre_eV": -2.59, "lower_mark_eV": -6.6, "upper_mark_eV": -0.6}, "Ac 5f": {"electrons_per_atom": 0.4, "centre_eV": -2.4, "lower_mark_eV": -6.6, "upper_mark_eV": -0.6}, "Rh 4d": {"electrons_per_atom": 8.4, "centre_eV": -2.19, "lower_mark_eV": -4.0, "upper_mark_eV": -0.9}, "Sn 5s": {"electrons_per_atom": 1.2, "centre_eV": -8.25, "lower_mark_eV": -8.8, "upper_mark_eV": -4.9}, "Sn 5p": {"electrons_per_atom": 2.6, "centre_eV": -3.28, "lower_mark_eV": -5.2, "upper_mark_eV": -0.7}}, "states_at_the_fermi_level_per_eV_per_atom": 0.46, "mean_states_per_eV_per_atom_in_ranges_from_the_fermi_level": {"−1.5 to 0 eV": 1.18, "−0.3 to 0 eV": 0.4, "0 to 0.3 eV": 0.53, "0 to 1.5 eV": 0.63}, "shares_at_the_fermi_level_percent": {"Rh 4d": 39, "Sn 5p": 22, "Ac 6d": 21, "Ac 5f": 5, "Sn 5s": 1, "the rest": 13}, "states_at_the_fermi_level_per_eV_per_atom_of_its_element": {"Ac 6d": 0.4, "Ac 5f": 0.087, "Rh 4d": 0.36, "Sn 5s": 0.02, "Sn 5p": 0.4}}, "structure": {"cell": {"a": 4.54, "c": 15.426}, "sites": [["Ac", "3a", 0, 0, 0], ["Rh", "6c", 0, 0, 0.2024], ["Sn", "3b", 0, 0, 0.5]], "relaxed_in": "r²SCAN", "starting_structure": "a calculated one from the Alexandria database"}, "ground_state": {"method": "r²SCAN", "program": "our DFT code", "energy_above_hull_meV_per_atom": 0, "magnetic_order": "none"}, "notes_on_the_results": {"notes": ["Within 1.5 eV of the Fermi level the density of states, per eV and atom and averaged over about 0.1 eV, is highest (2.67) at −0.95 eV. It stays above half of that from −1.68 to −0.83 eV, which reaches beyond those 1.5 eV. Within 1.5 eV of the Fermi level it is lowest (0.37) at −0.30 eV."]}, "run_times": {"this_property": ["Our DFT code, r²SCAN single point with density of states (4 atoms, 9×9×9 k-mesh, 17×17×17 k-mesh for the density of states): 53 s on 4 vCPUs (Intel Xeon)."]}}